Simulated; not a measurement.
{"series": "Capture at the levels of Rh_Ga in zinc-blende GaAs", "what_changes": "the charge", "about": "These values are gathered from the members' own records, and the series may have further members that aren't given here. A pair of members is compared in the methods that have both. The methods disagree on it if two put it in opposite orders, each by more than any stated margin, and it's otherwise too close to tell if one is within that margin. Signs are counted likewise. A percentage is null where the mean size is within the margin. Agreement between methods doesn't show that they're right.", "quantities": [{"quantity": "the level above the valence band, in eV", "methods_and_checks": ["DFT, in supercells of 120 to 224 sites, with the screened hybrid HSE06, r²SCAN with 1/ε∞ of exact exchange (DD-r²SCAN), the middle-range hybrid HISS and plain r²SCAN. Each has its own band edges and its own curves, along the line between the two charges' minima. A small v is a vacancy. HSE06's levels passed their lab check, missing 55 measured ones, mostly in Si, Ge and GaN, by 0.13 eV on average (10% of the gap), while HISS's and r²SCAN's failed it. HSE06's differences within a host missed by 0.14 eV, nearly their own mean size, its only three in oxides were about 0.4 eV too shallow, and no gate oxide or silicon nitride was checked."], "members": [{"member": "(+2/+1)", "note": "Its own record has further notes. It's outside the gap in HSE06, HISS and r²SCAN.", "HSE06": -0.01, "DD-r²SCAN": 0.03, "HISS": -0.02, "r²SCAN": -0.06}, {"member": "(+1/0)", "note": "Its own record has further notes.", "HSE06": 0.37, "DD-r²SCAN": 0.41, "HISS": 0.36, "r²SCAN": 0.32}, {"member": "(0/-1)", "note": "Its own record has further notes.", "HSE06": 0.66, "DD-r²SCAN": 0.68, "r²SCAN": 0.57}]}, {"quantity": "the mean of the two charges' relaxation energies, in eV", "methods_and_checks": ["DFT, in supercells of 120 to 224 sites, with the screened hybrid HSE06, r²SCAN with 1/ε∞ of exact exchange (DD-r²SCAN), the middle-range hybrid HISS and plain r²SCAN. Each has its own band edges and its own curves, along the line between the two charges' minima. A small v is a vacancy. These missed their lab check: 20 in HSE06, mostly in GaN, were too large by 0.17 eV on average (53% of their mean), as an offset and not a factor, though changes within a host were good to 28%."], "members": [{"member": "(+2/+1)", "note": "Its own record has further notes."}, {"member": "(+1/0)", "note": "Its own record has further notes."}, {"member": "(0/-1)", "note": "Its own record has further notes."}]}, {"quantity": "the classical barrier to capturing an electron, in eV, where the level is in the gap and the curves give one under 2.5", "methods_and_checks": ["DFT, in supercells of 120 to 224 sites, with the screened hybrid HSE06, r²SCAN with 1/ε∞ of exact exchange (DD-r²SCAN), the middle-range hybrid HISS and plain r²SCAN. Each has its own band edges and its own curves, along the line between the two charges' minima. A small v is a vacancy. These missed their lab check: half of 16 in HSE06 were 0.12 to 2.3 eV where the measured activation energy is under 0.09, so a high one doesn't show that the real capture is slow."], "members": [{"member": "(+2/+1)", "note": "Its own record has further notes. DD-r²SCAN's rests on an extended curve."}, {"member": "(+1/0)", "note": "Its own record has further notes. HSE06's, DD-r²SCAN's, HISS's and r²SCAN's rest on an extended curve."}, {"member": "(0/-1)", "note": "Its own record has further notes."}]}, {"quantity": "the classical barrier to capturing a hole, in eV, where the level is in the gap and the curves give one under 2.5", "methods_and_checks": ["DFT, in supercells of 120 to 224 sites, with the screened hybrid HSE06, r²SCAN with 1/ε∞ of exact exchange (DD-r²SCAN), the middle-range hybrid HISS and plain r²SCAN. Each has its own band edges and its own curves, along the line between the two charges' minima. A small v is a vacancy. These missed their lab check: half of 16 in HSE06 were 0.12 to 2.3 eV where the measured activation energy is under 0.09, so a high one doesn't show that the real capture is slow."], "members": [{"member": "(+2/+1)", "note": "Its own record has further notes.", "DD-r²SCAN": 0.02}, {"member": "(+1/0)", "note": "Its own record has further notes. HSE06's, DD-r²SCAN's, HISS's and r²SCAN's rest on an extended curve.", "HISS": 0.07}, {"member": "(0/-1)", "note": "Its own record has further notes. HSE06's, DD-r²SCAN's, HISS's and r²SCAN's rest on an extended curve."}]}]}